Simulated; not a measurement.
{"formula": "RbBeCrS3", "space_group": "Cmcm", "property": "effective masses", "method": {"name": "r²SCAN without spin–orbit coupling or phonons, as the bare bands' conductivity masses, averaged over each edge's carriers at 300 K", "program": "The DFT code and BoltzTraP2 26.3.1", "known_error": "We have no test on magnets, whose masses depend strongly on the functional."}, "notes": ["A carrier's mass is the harmonic mean over directions.", "The distance to the next band is the least at one k-point, among the states within 0.1 eV of the edge.", "The moments are held in their order, which a real crystal may have lost at 300 K. Another order, even of nearly the same energy, can halve or double a heavy mass.", "Values are capped at 50 mₑ. A heavier mass is only rough, and the interpolation's noise can make it far too light.", "Coordinates of k are in the reciprocal axes of the conventional cell.", "The remaining notes are on the crystal's structure and ground state.", "r²SCAN can choose the wrong magnetic order, or give one to a crystal that really has none."], "caution": "The crystal's structure or ground state is in some doubt; see the notes after the results.", "structure": {"cell": {"a": 3.576, "b": 14.641, "c": 9.413}, "sites": [["Rb", "4c", 0, 0.2587, 0.25], ["Be", "4c", 0, 0.5344, 0.25], ["Cr", "4a", 0, 0, 0], ["S", "4c", 0, 0.9495, 0.25], ["S", "8f", 0, 0.3942, 0.5595]], "relaxed_in": "r²SCAN", "starting_structure": "a calculated one from the Open Quantum Materials Database"}, "values": {"electron_mass_mₑ": 0.99, "electron_masses_by_direction_mₑ": {"along c": 0.35, "along a": 5.3, "along b": "over 50"}, "electron_density_of_states_mass_mₑ": 3.9, "effective_density_of_conduction_states_at_300_K_per_cm3": 1.9e+20, "conduction_bottom_at": "zone-boundary point k = (0.5, 0.5, 0)", "distance_to_the_next_conduction_band_of_its_spin_eV": 0.53, "hole_mass_mₑ": 1.4, "hole_masses_by_direction_mₑ": {"along a": 0.51, "along c": 7.5, "along b": 18}, "hole_density_of_states_mass_mₑ": 3.7, "effective_density_of_valence_states_at_300_K_per_cm3": 1.8e+20, "valence_top_at": "Γ", "distance_to_the_next_valence_band_of_its_spin_eV": 0.01}, "ground_state": {"method": "r²SCAN", "program": "dft", "energy_above_hull_meV_per_atom": 0, "magnetic_order": "antiferromagnetic"}, "notes_on_the_results": {"notes": ["Electrons, whose edge lies at the zone-boundary point k = (0.5, 0.5, 0): 0.35 mₑ along c, 5.34 along a and 350 along b, with a harmonic mean of 0.99. Their density-of-states mass, with all bands and valleys, is 3.91 mₑ. At the edge's own wavevector, the next band of its spin lies 1.04 eV higher. Among the states within 0.1 eV of the edge, that vertical distance falls to about 0.53 eV.", "The remaining notes are on the crystal's structure and ground state.", "Without a U, the gap in r²SCAN of a compound with moments on an open d shell can be several times too narrow."]}, "run_times": {"this_property": ["r²SCAN single point with band energies, 6 runs (12 atoms, 192 k-points, spin-polarised): from 11 s (bands at 69 k-points) to 38 s (bands at 320 k-points) on 16 vCPUs, summing to 2.5 min.", "BoltzTraP2, band interpolation and Boltzmann transport (12 atoms, 12 bands, 621 irreducible k-points): 34 s on 4 vCPUs (AMD EPYC).", "Together these used 43 vCPU-minutes."]}}